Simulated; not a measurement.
{"formula": "BaAu2GeSe2S2", "space_group": "C2", "property": "effective masses", "method": {"name": "r²SCAN+rVV10 without spin–orbit coupling or phonons, as the bare bands' conductivity masses, averaged over each edge's carriers at 300 K", "program": "The DFT code and BoltzTraP2 26.3.1", "known_error": "In our tests against HSE06 with spin–orbit coupling, r²SCAN's mean masses were 8% off for the electrons of 12 semiconductors and 13% off for the holes of nine, which were mostly too light."}, "notes": ["A carrier's mass is the harmonic mean over directions.", "The distance to the next band is the least at one k-point, among the states within 0.1 eV of the edge.", "Spin–orbit coupling on its heavy atoms can change the masses markedly.", "Coordinates of k are in the reciprocal axes of the conventional cell."], "caution": "The crystal's structure or ground state is in some doubt; see the notes after the results.", "structure": {"cell": {"a": 11.365, "b": 6.527, "c": 7.835, "beta": 134.06}, "sites": [["Ba", "2a", 0, 0, 0], ["Au", "4c", 0.1785, 0.01, 0.669], ["Ge", "2b", 0, 0.4956, 0.5], ["Se", "4c", 0.1701, 0.7068, 0.8442], ["S", "4c", 0.1604, 0.3089, 0.489]], "relaxed_in": "r²SCAN+rVV10", "starting_structure": "a calculated one from the Open Quantum Materials Database"}, "values": {"electron_mass_mₑ": 0.38, "electron_masses_by_direction_mₑ": {"along b": 0.33, "at 19° from the normal to the ab plane": 0.41, "at 19° from a": 0.43}, "electron_density_of_states_mass_mₑ": 0.49, "effective_density_of_conduction_states_at_300_K_per_cm3": 8.5e+18, "conduction_bottom_at": "Γ", "distance_to_the_next_conduction_band_eV": 1.47, "hole_mass_mₑ": 0.49, "hole_masses_by_direction_mₑ": {"at 2° from c": 0.29, "at 2° from the normal to the bc plane": 0.47, "along b": 1.7}, "hole_density_of_states_mass_mₑ": 0.62, "effective_density_of_valence_states_at_300_K_per_cm3": 1.2e+19, "valence_top_at": "zone-boundary point k = (1, 0, 0)", "distance_to_the_next_valence_band_eV": 1.15}, "ground_state": {"method": "r²SCAN+rVV10", "program": "dft", "energy_above_hull_meV_per_atom": 31, "magnetic_order": "none"}, "notes_on_the_results": {"notes": ["The remaining notes are on the crystal's structure and ground state.", "At its size, the gap in r²SCAN+rVV10 is typically 20 to 40% too narrow, by our tests, and can be under half the real one."]}, "run_times": {"this_property": ["r²SCAN+rVV10 single point with band energies, 6 runs (8 atoms, 108 k-points): from 11 s (bands at 78 k-points) to 24 s (bands at 259 k-points) on 16 vCPUs (AMD EPYC), summing to 1.8 min.", "BoltzTraP2, band interpolation and Boltzmann transport (8 atoms, 2 bands, 595 irreducible k-points): 28 s on 4 vCPUs (AMD EPYC).", "Together these used 30 vCPU-minutes."]}}